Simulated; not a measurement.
{"formula": "CaLa2Ta2N6", "space_group": "I4/mmm", "property": "orbital make-up of the electronic states", "method": {"name": "r²SCAN, with Löwdin's projections of the states", "program": "our DFT code", "known_error": "In our tests on 61 crystals, our DFT code and VASP agreed within 0.05 eV on a centre and 1 point on a share nine times in ten, but another choice of orbitals often changes a share by 10 to 60% of itself, and typically moves a centre by 0.1 eV, or by 0.3 for an early metal's d and 0.7 for a metal's p."}, "notes": ["Our DFT code projects the states on free atoms' orbitals, made orthogonal by Löwdin's method, and our own script averages over energy, so counts and shares are approximate.", "A shell's centre is the mean energy of the middle 80% of its filled states, over all its element's atoms, and its marks are the means around their 10% and 90% points. Its count includes its share of the bonds, so a formally empty shell has one too.", "What a shell has below the lowest energy that is counted, as in the 2s bands of N, O and F, is left out, so its count can be short.", "Energies are from the valence-band top, and states are counted down to −12 eV. A shell may have gaps between its marks, so its centre is a mean and needn't be a level. Weight in a distant band can pull a mark far out, and the centre too.", "The shares of the highest filled and the lowest empty state are means over any states that are degenerate with them. Those within 0.3 eV can differ, since a flatter band nearby can outweigh that state.", "The rest of the states lies in shells that aren't named, such as most elements' outer s, or in no orbital, as between the atoms. Most metals' empty p shells aren't projected on, so their neighbours' counts and shares take in part of that weight.", "The empty d shell of Ca is projected on for the shares, and not for the counts.", "The d shells of Ca and La are wide enough to take in part of the neighbours' states, so their weight in the filled states can be too high.", "The f shell of La is empty in the free atom, so its count is mixed in from other states, and its weight in the filled states depends much on the projection.", "r²SCAN puts the empty f levels of La too low, so their share of the lowest empty states can be too high.", "These states are calculated without spin–orbit coupling, which would split Ta 5d."], "caution": "The crystal's structure or ground state is in some doubt; see the notes after the results.", "structure": {"cell": {"a": 4.051, "c": 19.847}, "sites": [["Ca", "2a", 0, 0, 0], ["La", "4e", 0, 0, 0.1781], ["Ta", "4e", 0, 0, 0.4007], ["N", "4e", 0, 0, 0.3041], ["N", "8g", 0, 0.5, 0.0839]], "relaxed_in": "r²SCAN", "starting_structure": "a calculated one, made by putting other elements into a structure from the Materials Project or the Crystallography Open Database and relaxing it with the learned potential PET-OMat"}, "values": {"filled_shells": {"La 5d": {"electrons_per_atom": 1.3, "centre_eV": -3.24, "lower_mark_eV": -4.8, "upper_mark_eV": -1.6}, "La 4f": {"electrons_per_atom": 0.2, "centre_eV": -2.4, "lower_mark_eV": -4.2, "upper_mark_eV": -1.0}, "Ta 5d": {"electrons_per_atom": 2.7, "centre_eV": -4.09, "lower_mark_eV": -5.2, "upper_mark_eV": -2.6}, "N 2p": {"electrons_per_atom": 4.1, "centre_eV": -3.07, "lower_mark_eV": -4.9, "upper_mark_eV": -1.3}}, "shares_within_0.3_eV_of_the_valence_band_top_percent": {"N 2p": 88, "La 5d": 5, "La 4f": 4, "Ca 3d": 2, "the rest": 1}, "shares_within_0.3_eV_of_the_conduction_band_bottom_percent": {"Ta 5d": 63, "La 5d": 14, "Ca 3d": 8, "N 2p": 7, "La 4f": 6, "the rest": 2}, "shares_of_the_highest_filled_state_percent": {"N 2p": 90, "La 5d": 5, "La 4f": 5, "the rest": 1}, "shares_of_the_lowest_empty_state_percent": {"Ta 5d": 77, "La 5d": 15, "La 4f": 4, "Ca 3d": 3}}, "ground_state": {"method": "r²SCAN", "program": "our DFT code", "energy_above_hull_meV_per_atom": 14, "magnetic_order": "none"}, "notes_on_the_results": {"notes": ["The remaining notes are on the crystal's structure and ground state.", "In r²SCAN, a gap as narrow as this crystal's is often half the real one, or less."]}, "run_times": {"this_property": ["Our DFT code, r²SCAN single point with density of states, 2 runs (11 atoms, 8×8×8 k-mesh, 14×14×14 k-mesh for the density of states): 18 to 24 s each on 16 vCPUs (AMD EPYC).", "Of these, the runs added for the analysis of the shells (methods run: r²SCAN) used 6.4 vCPU-minutes.", "Of these, the runs added for the analysis of the band edges (methods run: r²SCAN) used 4.8 vCPU-minutes.", "A calculation may also rest on runs that weren't added for it."]}}